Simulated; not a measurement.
{"formula": "CdSiP2", "space_group": "I-42d", "property": "the elastic constants, and the bulk, shear and Young's moduli", "method": {"name": "small strains, starting from the crystal as relaxed in SCAN", "program": "VASP 6.6.1", "run_in": "SCAN", "as_run": ["VASP strained the relaxed crystal, in SCAN."], "in_general": "The cell is strained slightly along each independent direction, its atoms are relaxed, and the elastic constants are read from the stresses, in the ground state's own method and magnetic order. The moduli are Hill's means for a dense polycrystal at 0 K. They say how a perfect crystal gives at first, and nothing of when it yields or breaks. Our DFT code, VASP or ABINIT gives the forces and stresses, and our own scripts fit the constants to them. Outside our DFT code they also relax the atoms, and they correct VASP's stress for its cutoff."}, "notes": ["VASP strained the relaxed crystal, in SCAN."], "structure": {"cell": {"a": 5.665, "c": 10.491}, "sites": [["Cd", "4a", 0, 0, 0], ["Si", "4b", 0, 0, 0.5], ["P", "8d", 0.2952, 0.25, 0.125]], "relaxed_in": "SCAN", "starting_structure": "a calculated one from the Open Quantum Materials Database"}, "values": {"bulk_modulus_in_GPa": 85, "shear_modulus_in_GPa": 44, "Young's_modulus_in_GPa": 113}, "notes_on_the_results": {"notes": ["Elastic constants in GPa (atoms relaxed under strains of about 1%, x along a and y in the plane of a and b): C₁₁ = 130, C₁₂ = 60.7, C₁₃ = 68.0, C₃₃ = 115, C₄₄ = 59.4, C₆₆ = 56.1.", "A polycrystal, by Hill's mean: bulk modulus 85.2 GPa, shear modulus 44.0 GPa, Young's modulus 113 GPa, Poisson's ratio 0.28."]}, "run_times": {"this_calculation": ["The learned potential PET-OMat, finite-difference Hessian to precondition DFT's relaxation, 5 runs (8 atoms): 9 to 11 s each on 4 vCPUs (AMD EPYC), summing to 49 s.", "VASP, SCAN relaxation in a fixed cell for the elastic constants, 4 runs (8 atoms, 5×5×5 k-mesh): from 1.8 min (2 steps) to 3.5 min (3 steps) on 16 vCPUs (AMD EPYC), summing to 11 min.", "VASP, SCAN relaxation in a fixed cell for the elastic constants (8 atoms, 5×5×5 k-mesh, 2 steps): 3.9 min on 4 vCPUs (AMD EPYC).", "Together these used 3.2 vCPU-hours."]}}